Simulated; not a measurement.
{"formula": "K2ThI2Br4", "space_group": "I4/mmm", "property": "effective masses", "method": {"name": "r²SCAN+rVV10 without spin–orbit coupling or phonons, as the bare bands' conductivity masses, averaged over each edge's carriers at 300 K", "program": "The DFT code and BoltzTraP2 26.3.1"}, "notes": ["A carrier's mass is the harmonic mean over directions.", "The distance to the next band is the least at one k-point, among the states within 0.1 eV of the edge.", "A density-of-states mass gives the effective density of states at 300 K, and can lie under the conductivity mass where a band isn't parabolic.", "Spin–orbit coupling splits a degenerate valence top, and can make the holes' density-of-states mass lighter.", "In reality an actinide's 5f bands are much changed by spin–orbit coupling and by correlation, which are left out, so the figures for any edge that is made of them are only a rough guide.", "The remaining notes are on the crystal's structure and ground state.", "The gap of a halide in r²SCAN+rVV10 is typically 25 to 35% too narrow, by our tests.", "With spin–orbit coupling a gap in r²SCAN+rVV10 is usually too narrow, so it needn't be nearer the real one than the gap without."], "caution": "Some of these results are doubtful; see the notes after them.", "values": {"electron_mass_mₑ": 7.3, "electron_masses_by_direction_mₑ": {"in the ab plane": 7.5, "along c": 7.0}, "electron_density_of_states_mass_mₑ": 4.5, "effective_density_of_conduction_states_at_300_K_per_cm3": 2.4e+20, "conduction_bottom_at": "Γ", "distance_to_the_next_conduction_band_eV": 0.13, "hole_mass_mₑ": 1.4, "hole_masses_by_direction_mₑ": {"in the ab plane": 3.0, "along c": 0.7}, "hole_density_of_states_mass_mₑ": 3.9, "effective_density_of_valence_states_at_300_K_per_cm3": 1.9e+20, "valence_top_at": "Γ", "distance_to_the_next_valence_band_eV": 0.0}, "structure": {"cell": {"a": 7.703, "c": 11.914}, "sites": [["K", "4d", 0, 0.5, 0.25], ["Th", "2a", 0, 0, 0], ["I", "4e", 0, 0, 0.2593], ["Br", "8h", 0.2574, 0.2574, 0]], "relaxed_in": "r²SCAN+rVV10", "starting_structure": "a calculated one from the Alexandria database"}, "ground_state": {"method": "r²SCAN+rVV10", "program": "dft", "energy_above_hull_meV_per_atom": 55, "magnetic_order": "none"}, "notes_on_the_results": {"notes": ["Two bands meet at the valence top, to within 5 meV."], "on_the_method": {"known_error": "We have no test on bands as narrow as its electrons', whose masses depend strongly on the functional, and whose real carriers often hop as small polarons."}}, "run_times": {"this_property": ["r²SCAN+rVV10 single point with band energies (9 atoms, 3×3×3 k-mesh, bands at 22 k-points): 15 s on 4 vCPUs (Intel Xeon).", "r²SCAN+rVV10 single point with band energies, 4 runs (9 atoms, 3×3×3 k-mesh): from 15 s (bands at 120 k-points) to 24 s (bands at 250 k-points) on 16 vCPUs (Intel Xeon), summing to 84 s.", "BoltzTraP2, band interpolation and Boltzmann transport (9 atoms, 14 bands, 364 irreducible k-points): 5 s on 4 vCPUs (AMD EPYC).", "Together these used 24 vCPU-minutes."]}}